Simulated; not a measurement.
{"formula": "MnCo", "space_group": "Pmm2", "property": "magnetic ground state among collinear orders", "method": {"name": "r²SCAN", "program": "dft", "known_error": "On metals of V to Ni other than oxides and halides in our tests, it told rightly whether a magnet has a net moment or is an antiferromagnet in 82 of 96, made strong magnets' net moments 14% too large on average, and gave moments to 13 of 22 that have no magnetic order. Its competing phases and elements may have used any of our builds. Put on one zero, their energies agreed within 0.13 meV per atom in nine of ten, but about one magnetic run in fifty ended in another state."}, "notes": ["The moments are spins alone, and a site's is that within a sphere whose radius is about 0.4 of its atom's shortest bond.", "A label such as Mn3 counts that element's sites, in the structure's order.", "Moments that are too large can reverse the polarisation's sign, as they do in iron.", "r²SCAN puts the magnetic metals Cr, Fe and Co too low in energy beside many of their compounds, so one that has been made can seem unstable, most of all where that element is among its competing phases.", "In our tests r²SCAN made most magnetic metals' net moments too large, a few by over half. A weak moment can be several times too large, and even a large one may not be real.", "r²SCAN's large moments on Mn made several metals' volumes over 5% too large in our tests."], "caution": "Some of these results are doubtful; see the notes after them.", "structure": {"cell": {"a": 4.131, "b": 5.015, "c": 4.795}, "sites": [["Mn", "1a", 0, 0, 0], ["Mn", "1b", 0, 0.5, 0.0287], ["Mn", "2g", 0, 0.2489, 0.5168], ["Co", "1c", 0.5, 0, 0.2915], ["Co", "1d", 0.5, 0.5, 0.3183], ["Co", "2h", 0.5, 0.267, 0.809]], "relaxed_in": "r²SCAN", "starting_structure": "a calculated one from the Open Quantum Materials Database"}, "values": {"magnetic_order": "ferrimagnetic", "kind_of_order_is_decided_in_this_method": true, "net_moment_μB_per_formula_unit": 3.34, "magnetisation_T": 1.57, "site_moments_μB": {"Mn3": 3.46, "Mn2": 3.35, "Mn1": -3.68, "Co3": 1.75, "Co2": 1.89, "Co1": 1.84}, "spin_polarisation_at_fermi_level_percent": -34, "list_of_orders_from_another_structure_or_filling": [{"order": "the ground state's order (spins opposed in 1/4 of the Co–Mn pairs at 2.57 Å and half of the Mn–Mn pairs at 2.64 Å)", "energy_meV_per_magnetic_atom": -44}, {"order": "spins opposed in 2/3 of the Co–Mn pairs at 2.57 Å and 2/3 of the Mn–Mn pairs at 2.64 Å", "energy_meV_per_magnetic_atom": -7.6}, {"order": "parallel spins", "energy_meV_per_magnetic_atom": 0}, {"order": "Co opposed to Mn (spins opposed in all of the Co–Mn pairs at 2.57 Å and none of the Mn–Mn pairs at 2.64 Å)", "energy_meV_per_magnetic_atom": 193}]}, "ground_state": {"method": "r²SCAN", "program": "dft", "energy_above_hull_meV_per_atom": 294}, "notes_on_the_results": {"notes": ["By their coarse meshes of k-points, the list's energies can be several meV off.", "The runs in the list of orders had another structure, spin state or filling of the orbitals than the ground state, so their energies don't measure the coupling of its spins.", "The polarisation is averaged over about 0.1 eV, and is negative since it favours the minority spin.", "The crystal's relaxation began in space group P-6m2 with 2 atoms in the primitive cell, and didn't keep that symmetry.", "Another structure of this formula, one from the Materials Project in space group Pm-3m, lies 223 meV per atom below the crystal.", "Spins are parallel out to 2.34 Å, and opposed in all of the Co1–Mn1 pairs at 2.49 Å and in none of the Mn3–Mn3 pairs at 2.50 Å.", "This is the lowest state found from 23 collinear starts. The list's distances and energies, per Mn or Co atom, are from rougher runs with fewer k-points, on one structure from earlier in the search, far from the final one. With the two compared states relaxed and with the full k-points, this state lies 30 meV per Mn or Co atom below parallel spins. The list leaves out further states, from +9.7 up.", "Parallel spins gain 41 meV per Mn or Co atom by a distortion that changes the crystal's symmetry, to which an opposed order led, and the comparison allows for that."]}}